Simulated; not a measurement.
{"material": "amorphous SiO₂/largely crystalline HfO₂ with an oxide layer of 75% Ti and 25% Nb", "family": "dipole layers between amorphous silica and largely crystalline hafnia", "design": {"dopant": "Ti", "codopant": "Nb", "share": 25}, "added_cations_1e14_per_cm2": {"Nb": 1.81, "Ti": 5.44}, "method": "Learned potentials made this structure. NEP89 quenched the two films, and PET-MAD relaxed them, and then, with every mass set to 25 u, melted the middle of the stack at 5000 K, held it at 3200 K for 4.5 ps, cooled it to 1400 K in 9 ps and then to 100 K, and relaxed it. r²SCAN at 500 eV (PAW, Γ point, dipole correction) then relaxed it for up to 12 steps, towards 0.12 eV/Å. Atoms tagged 0 stayed where the potentials put them, and those tagged 2 moved as one body. The undoped stacks' and crystalline oxides' values were calculated beforehand in the DFT code, with the same PAW files. A threshold shift is the vacuum step of a blank, which is the same stack with a layer of HfO₂, less this stack's.", "check_against_measurements": "This method missed its check: for six elements, differences between mean shifts were 0.32 V off, where 0.25 was allowed and predicting no change gives 0.44. That supports a large change's direction, and not its size. The other quantities are unchecked. No measured shift was compared for Nb. Measured with Ti alone, in other stacks: about +0.25 V for 1 nm of its oxide (Maeng et al., Applied Physics Letters 96, 082905, 2010).", "limits": "There is no silicon channel, gate metal or fixed charge, and the layer was put at the interface by hand. The potentials have no explicit long-range electrostatics. PET-MAD's energies favour large dipoles more than r²SCAN's do, so it probably exaggerates differences between layers. The slab's free faces can set its gap. The melt's height is fixed by an assumed volume for each oxide, which the added thickness mostly repeats.", "note": "This is one small glass. Its step scatters from glass to glass by 0.6 to 1.2 V, depending on the layer, so only the mean of many is a prediction. A state's shares are as the DFT code divides it among the atoms, and another division would give other shares.", "zero_of_the_shifts": "The blank only adds HfO₂ to HfO₂, which should shift nothing, yet its vacuum step lies 0.26 ± 0.05 V from that of the stack with no layer, for an unknown cause. So the zero of these shifts is unsure by about that much, and those from the blank were mostly more negative than the measured ones. This layer's mean shift is negative from the blank and positive from the stack with no layer, so the calculation doesn't show which way it moves a threshold.", "threshold_shift_of_all_cells_V": {"mean": -0.107, "standard_error": 0.066, "cells": 125, "mean_from_the_stack_with_no_layer": 0.155}, "r2SCAN": {"vacuum_step_hafnia_less_silica_eV": -1.238, "slab_gap_eV": 3.026, "highest_filled_state_shares": {"O": 0.93, "Si": 0.0, "Hf": 0.04, "Ti": 0.03, "Nb": 0.0}, "lowest_empty_state_shares": {"O": 0.18, "Si": 0.0, "Hf": 0.03, "Ti": 0.78, "Nb": 0.01}, "threshold_shift_V": 0.322, "largest_force_left_eV_per_angstrom": 0.172, "dopants": {"Nb": {"effective_coordination_number": 4.07, "oxygen_bond_angstrom": 1.887, "share_of_its_oxygens_on_Si": 0.25, "share_of_its_oxygens_on_Hf": 0.5}, "Ti": {"effective_coordination_number": 4.61, "oxygen_bond_angstrom": 1.897, "share_of_its_oxygens_on_Si": 0.12, "share_of_its_oxygens_on_Hf": 0.85}}, "Si_O_Si_bridges": 45, "oxygens_on_one_Si": 6, "O_O_bonds": 0}, "structure_from_the_learned_potentials": {"cell_angstrom": [10.5, 10.5, 30.0], "elements": "O O O O O O O O O O Si O O Si O Si O Si Si Si O O Si O Si Si O O O O O O O O O Si Si Si Si O O O O Si Si Si Si O O O O O O Si O Si Si Si O Si Si O O O Si O O O O O O O O O Hf O O Hf O O O O Hf Hf O Hf Hf O O O O O O O Hf Hf Hf O O O Hf O O O O Hf O O O O O Hf Hf O O O O Hf O O O Hf Hf O O Hf Hf O O O Hf O Hf O O Hf Hf O Hf O Hf O O O Ti Ti Ti Ti O O O O Nb O O O Nb O Ti O Ti O O O O O O O O", "tags": "1111110101100110011011001100011111101000000011001010110101000101010000002122121222221111211211111221122111122212122222112121221122222111112122111111111111111111111111111", "positions_angstrom": [[1.604, 5.912, 12.235], [3.332, 3.961, 12.433], [9.473, 9.917, 11.078], [1.411, 0.304, 10.046], [9.857, 4.905, 11.389], [0.543, 3.829, 13.515], [4.453, 9.65, 7.132], [9.748, 1.551, 13.925], [8.537, 1.467, 6.683], [8.761, 7.218, 10.944], [3.21, 5.564, 12.269], [7.376, 3.233, 5.37], [0.946, 4.693, 7.372], [3.399, 2.392, 12.636], [5.835, 0.029, 10.899], [6.876, 3.673, 9.293], [5.668, 2.308, 6.895], [5.518, 0.684, 14.085], [1.634, 1.842, 10.472], [7.638, 4.477, 6.411], [7.509, 4.783, 10.311], [6.959, 2.13, 9.809], [7.037, 1.801, 6.155], [3.736, 7.984, 9.191], [0.495, 2.26, 13.217], [10.406, 10.263, 9.834], [4.227, 7.091, 6.784], [0.634, 2.072, 6.963], [2.06, 8.692, 7.265], [9.892, 8.474, 13.109], [3.826, 6.152, 13.623], [3.946, 5.957, 10.864], [7.066, 1.112, 14.359], [0.485, 2.091, 11.606], [9.817, 5.939, 13.82], [10.15, 5.696, 7.395], [8.924, 8.588, 11.816], [1.544, 3.213, 7.701], [5.978, 0.838, 9.542], [6.539, 0.26, 5.778], [0.088, 8.867, 9.097], [5.784, 6.479, 8.76], [7.687, 3.846, 7.909], [4.573, 2.698, 8.021], [5.989, 9.272, 11.894], [4.782, 7.039, 9.983], [0.469, 8.68, 7.515], [9.09, 5.178, 6.27], [5.51, 7.943, 11.115], [5.279, 3.87, 8.935], [5.299, 9.785, 13.263], [10.352, 9.984, 6.74], [3.08, 1.804, 11.181], [8.532, 1.501, 15.077], [9.738, 0.863, 8.87], [0.234, 5.18, 12.714], [5.798, 6.813, 7.153], [8.884, 5.689, 10.369], [4.536, 1.378, 8.977], [9.944, 0.983, 7.27], [3.575, 8.362, 7.602], [7.485, 8.979, 12.371], [6.461, 5.6, 6.324], [2.114, 1.836, 13.627], [6.073, 9.755, 6.995], [4.783, 1.861, 13.217], [9.519, 5.755, 8.889], [6.605, 8.215, 6.843], [3.15, 3.108, 7.36], [6.627, 10.364, 8.41], [1.504, 2.949, 9.289], [10.481, 7.232, 6.998], [4.666, 1.376, 22.813], [1.066, 10.372, 18.779], [1.164, 8.097, 24.202], [1.162, 9.351, 22.619], [1.237, 2.953, 16.295], [6.413, 5.513, 23.102], [2.006, 5.54, 16.03], [1.166, 6.626, 22.815], [6.412, 4.138, 24.572], [8.16, 9.353, 22.619], [9.914, 5.514, 23.102], [4.666, 2.846, 24.204], [4.362, 7.584, 18.969], [0.967, 4.033, 20.404], [9.954, 1.474, 19.34], [9.765, 8.0, 20.447], [8.163, 6.628, 22.812], [8.897, 0.294, 16.073], [1.722, 5.09, 18.762], [1.167, 4.1, 22.622], [6.463, 5.258, 21.03], [6.481, 0.088, 20.954], [4.883, 4.101, 20.532], [9.644, 6.92, 18.692], [2.767, 1.875, 15.785], [2.916, 1.698, 24.63], [2.913, 4.139, 24.581], [2.871, 10.388, 20.874], [8.17, 4.05, 20.505], [9.909, 1.699, 24.63], [2.916, 6.949, 24.63], [6.525, 2.823, 20.642], [8.046, 2.607, 18.719], [8.0, 9.063, 20.534], [4.71, 6.306, 16.357], [6.413, 9.389, 24.578], [8.164, 1.381, 22.804], [4.664, 6.628, 22.811], [2.813, 7.79, 20.883], [9.911, 0.263, 23.103], [6.386, 1.272, 19.318], [6.412, 6.947, 24.629], [9.914, 6.949, 24.628], [4.67, 9.352, 22.617], [4.661, 4.101, 22.621], [2.913, 0.263, 23.102], [10.043, 0.033, 20.937], [3.322, 1.168, 17.55], [1.163, 1.376, 22.819], [4.612, 8.885, 20.565], [4.665, 8.097, 24.202], [10.391, 3.409, 18.482], [2.914, 9.39, 24.571], [8.164, 2.847, 24.198], [7.889, 9.436, 17.145], [6.387, 0.549, 17.348], [8.164, 4.105, 22.616], [6.418, 1.696, 24.627], [8.163, 8.098, 24.203], [9.912, 4.141, 24.574], [6.416, 0.261, 23.102], [2.906, 5.082, 20.924], [4.389, 2.267, 19.677], [5.888, 6.516, 17.871], [1.078, 9.073, 20.464], [9.881, 8.62, 17.53], [1.164, 2.849, 24.206], [3.11, 9.012, 17.083], [2.915, 5.511, 23.107], [9.909, 9.39, 24.575], [9.988, 5.3, 20.92], [8.235, 8.046, 15.536], [2.915, 6.525, 19.467], [4.785, 10.014, 17.108], [3.003, 1.11, 19.366], [3.651, 5.353, 15.315], [3.829, 3.531, 15.391], [7.767, 7.836, 18.598], [4.731, 10.265, 19.059], [6.36, 8.031, 20.792], [1.294, 9.318, 16.99], [6.921, 4.95, 16.982], [9.746, 2.703, 20.859], [8.503, 2.915, 15.875], [9.8, 7.567, 14.755], [1.609, 2.146, 19.898], [0.93, 4.521, 17.121], [8.262, 0.014, 19.026], [8.396, 4.08, 17.342], [4.549, 0.496, 15.39], [1.354, 0.24, 15.903], [1.318, 7.583, 18.896], [9.834, 5.54, 16.942], [8.313, 5.334, 18.979], [5.935, 8.594, 16.961], [4.641, 5.214, 18.912], [0.894, 8.039, 15.519]]}, "structure_after_r2SCAN": {"cell_angstrom": [10.5, 10.5, 30.0], "elements": "O O O O O O O O O O Si O O Si O Si O Si Si Si O O Si O Si Si O O O O O O O O O Si Si Si Si O O O O Si Si Si Si O O O O O O Si O Si Si Si O Si Si O O O Si O O O O O O O O O Hf O O Hf O O O O Hf Hf O Hf Hf O O O O O O O Hf Hf Hf O O O Hf O O O O Hf O O O O O Hf Hf O O O O Hf O O O Hf Hf O O Hf Hf O O O Hf O Hf O O Hf Hf O Hf O Hf O O O Ti Ti Ti Ti O O O O Nb O O O Nb O Ti O Ti O O O O O O O O", "tags": "1111110101100110011011001100011111101000000011001010110101000101010000002122121222221111211211111221122111122212122222112121221122222111112122111111111111111111111111111", "positions_angstrom": [[1.67, 5.929, 12.193], [3.438, 3.981, 12.409], [9.608, 9.884, 11.147], [1.454, 0.307, 9.982], [9.9, 4.888, 11.373], [0.68, 3.84, 13.438], [4.453, 9.65, 7.132], [9.867, 1.597, 13.93], [8.537, 1.467, 6.683], [8.827, 7.206, 10.991], [3.269, 5.583, 12.289], [7.376, 3.233, 5.37], [0.946, 4.693, 7.372], [3.497, 2.412, 12.577], [5.862, 0.047, 10.908], [6.876, 3.673, 9.293], [5.668, 2.308, 6.895], [5.64, 0.742, 14.038], [1.682, 1.83, 10.451], [7.638, 4.477, 6.411], [7.527, 4.783, 10.31], [6.96, 2.13, 9.8], [7.037, 1.801, 6.155], [3.736, 7.984, 9.191], [0.62, 2.27, 13.208], [10.435, 10.265, 9.837], [4.227, 7.091, 6.784], [0.634, 2.072, 6.963], [2.06, 8.692, 7.265], [9.899, 8.417, 13.237], [3.842, 6.178, 13.663], [4.009, 5.985, 10.893], [7.187, 1.175, 14.288], [0.559, 2.042, 11.608], [9.947, 5.927, 13.824], [10.15, 5.696, 7.395], [9.01, 8.568, 11.89], [1.544, 3.213, 7.701], [5.978, 0.838, 9.542], [6.539, 0.26, 5.778], [0.088, 8.867, 9.097], [5.784, 6.479, 8.76], [7.687, 3.846, 7.909], [4.573, 2.698, 8.021], [6.052, 9.29, 11.895], [4.806, 7.065, 9.988], [0.469, 8.68, 7.515], [9.09, 5.178, 6.27], [5.549, 7.979, 11.102], [5.279, 3.87, 8.935], [5.392, 9.812, 13.282], [10.352, 9.984, 6.74], [3.138, 1.819, 11.136], [8.63, 1.546, 15.041], [9.738, 0.863, 8.87], [0.307, 5.188, 12.67], [5.798, 6.813, 7.153], [8.908, 5.686, 10.381], [4.536, 1.378, 8.977], [9.944, 0.983, 7.27], [3.575, 8.362, 7.602], [7.549, 9.0, 12.352], [6.461, 5.6, 6.324], [2.249, 1.866, 13.606], [6.073, 9.755, 6.995], [4.891, 1.888, 13.145], [9.519, 5.755, 8.889], [6.605, 8.215, 6.843], [3.15, 3.108, 7.36], [6.627, 10.364, 8.41], [1.504, 2.949, 9.289], [10.481, 7.232, 6.998], [4.9, 1.53, 22.833], [1.275, 10.581, 18.774], [1.398, 8.251, 24.223], [1.395, 9.505, 22.639], [1.508, 3.26, 16.001], [6.646, 5.667, 23.122], [2.513, 5.703, 16.44], [1.4, 6.78, 22.835], [6.646, 4.292, 24.592], [8.394, 9.507, 22.64], [10.147, 5.668, 23.122], [4.899, 3.0, 24.224], [4.559, 7.768, 18.957], [1.178, 4.224, 20.532], [10.194, 1.608, 19.269], [10.057, 8.138, 20.418], [8.397, 6.783, 22.832], [8.992, 0.321, 16.016], [1.494, 5.445, 18.906], [1.4, 4.254, 22.643], [6.702, 5.426, 20.981], [6.708, 0.208, 20.964], [5.094, 4.272, 20.526], [10.068, 7.002, 18.691], [2.985, 2.03, 15.74], [3.149, 1.852, 24.65], [3.147, 4.293, 24.601], [3.081, 10.569, 20.887], [8.398, 4.201, 20.534], [10.142, 1.853, 24.65], [3.149, 7.104, 24.65], [6.746, 2.981, 20.635], [8.296, 2.657, 18.753], [8.252, 9.142, 20.541], [5.246, 6.37, 16.218], [6.647, 9.544, 24.598], [8.398, 1.535, 22.824], [4.897, 6.782, 22.831], [3.048, 7.928, 20.9], [10.145, 0.417, 23.123], [6.586, 1.405, 19.35], [6.646, 7.101, 24.649], [10.147, 7.103, 24.648], [4.903, 9.506, 22.638], [4.894, 4.255, 22.641], [3.147, 0.418, 23.122], [10.276, 0.195, 20.953], [3.501, 1.431, 17.549], [1.396, 1.53, 22.839], [4.836, 9.052, 20.569], [4.899, 8.251, 24.222], [10.613, 3.295, 18.115], [3.148, 9.544, 24.591], [8.397, 3.001, 24.219], [8.138, 9.468, 17.175], [6.579, 0.733, 17.369], [8.397, 4.259, 22.637], [6.652, 1.85, 24.647], [8.396, 8.252, 24.224], [10.146, 4.295, 24.594], [6.65, 0.415, 23.122], [3.107, 5.221, 20.925], [4.625, 2.436, 19.7], [6.09, 6.683, 17.915], [1.311, 9.299, 20.47], [10.127, 8.722, 17.516], [1.397, 3.003, 24.227], [3.346, 9.22, 17.046], [3.148, 5.665, 23.127], [10.142, 9.544, 24.595], [10.179, 5.454, 21.077], [8.407, 7.992, 15.639], [3.096, 6.717, 19.467], [5.035, 10.196, 17.123], [3.211, 1.311, 19.354], [3.963, 5.448, 15.386], [4.135, 3.64, 15.369], [8.052, 7.784, 18.612], [4.912, 10.447, 19.068], [6.569, 8.171, 20.762], [1.521, 9.44, 16.941], [7.14, 4.949, 17.428], [10.014, 2.901, 20.766], [8.571, 2.955, 15.848], [9.977, 7.478, 14.896], [1.867, 2.417, 19.866], [1.121, 4.649, 17.071], [8.48, 0.056, 19.024], [8.652, 4.049, 17.378], [4.722, 0.622, 15.383], [1.528, 0.429, 15.944], [1.638, 7.91, 18.842], [10.134, 5.737, 16.712], [9.022, 5.258, 18.961], [6.167, 8.749, 17.053], [4.72, 5.398, 18.918], [1.111, 8.156, 15.49]]}, "run_times": ["melt and quench of 2 cells with the learned potential PET-MAD, 64 runs (169 atoms): 2,472 to 5,498 s each on 4 vCPUs (AMD EPYC, Intel Xeon).", "r²SCAN relaxation, 127 runs (169 atoms): 113 to 826 s each on 16 vCPUs (AMD EPYC, Intel Xeon).", "HSE06 single point, 4 runs (169 atoms): 507 to 950 s each on 16 vCPUs (AMD EPYC, Intel Xeon)."]}